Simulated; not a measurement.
{"formula": "GaSn4Se6", "space_group": "Cc", "property": "band gap", "method": {"name": "HSE06, without phonons or spin–orbit coupling, but for the values that name the coupling", "program": "dft", "known_error": "In our tests HSE06 closed several narrow gaps, of up to 0.3 eV, and an optical one of 0.75 eV. A zero can also be false where the real crystal has a lower symmetry."}, "notes": ["The calculation keeps the crystal's symmetry, so it could miss a gap that needs orbitals or charges to order, or atoms to pair."], "values": {"band_gap_eV": 0.0, "band_gap_with_spin_orbit_eV": 0.0}, "structure": {"cell": {"a": 15.16, "b": 7.566, "c": 12.797, "beta": 117.72}, "sites": [["Ga", "4a", 0, 0.2002, 0], ["Sn", "4a", 0.033, 0.3531, 0.6066], ["Sn", "4a", 0.225, 0.4999, 0.9361], ["Sn", "4a", 0.2604, 0.0994, 0.2164], ["Sn", "4a", 0.4069, 0.2993, 0.7408], ["Se", "4a", 0.0361, 0.4568, 0.9129], ["Se", "4a", 0.0442, 0.0803, 0.4571], ["Se", "4a", 0.0906, 0.2393, 0.2079], ["Se", "4a", 0.2286, 0.276, 0.7799], ["Se", "4a", 0.3336, 0.1999, 0.4465], ["Se", "4a", 0.3595, 0.3701, 0.1435]], "relaxed_in": "r²SCAN+rVV10", "starting_structure": "a calculated one from the Alexandria database"}, "ground_state": {"method": "r²SCAN+rVV10", "program": "dft", "energy_above_hull_meV_per_atom": 109, "band_gap_eV": 0.0, "band_gap_with_spin_orbit_eV": 0.0, "magnetic_order": "none"}, "notes_on_the_results": {"notes": ["When HSE06 is made self-consistent with spin–orbit coupling, there is still no gap.", "The remaining notes are on the crystal's structure and ground state.", "The ground state's Fermi level lies about 0.6 eV below a gap of about 0.4 eV, with 2 holes between them for every 22 atoms."]}, "run_times": {"this_property": ["HSE06 single point with band energies (22 atoms, 24 k-points, bands at 4 k-points): 87 s on 32 vCPUs (Intel Xeon).", "r²SCAN+SOC single point with band energies (22 atoms, 48 k-points, with a search for the band edges over many further k-points): 4.9 min on 16 vCPUs (Intel Xeon).", "HSE06+SOC single point with band energies (22 atoms, 24 k-points, bands at 3 k-points): 29 min on 16 vCPUs (Intel Xeon).", "r²SCAN single point (22 atoms, 15 k-points): 19 s on 4 vCPUs (AMD EPYC).", "r²SCAN single point (22 atoms, 160 k-points): 42 s on 16 vCPUs (AMD EPYC).", "r²SCAN single point with band energies (22 atoms, 81 k-points, bands at 148 k-points): 78 s on 16 vCPUs (AMD EPYC).", "Together these used 10 vCPU-hours."]}}